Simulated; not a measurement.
{"formula": "CaNi4O8", "space_group": "R-3m", "property": "phonon spectrum", "method": {"name": "harmonic phonons by finite displacements in r²SCAN+U", "program": "The DFT code for the forces and phonopy 4.13 for the interpolation, with our own scripts for the force constants and sums", "known_error": "In our tests of r²SCAN on magnetic insulators, mostly with a U, the highest optical frequency at Γ, without any longitudinal shift, was typically 1% from the measured one and at worst 35% (17 crystals), and the entropy, which lacks the spins' part, up to 22% too low (4)."}, "notes": ["The force constants are from frozen waves at 6 distinct wavevectors, on a superlattice that is at least 11 Å across.", "Its magnetic state has less symmetry than its space group, as has any distortion that comes with it, which can split modes, and where it makes two kinds of one named point, the softer is listed.", "The LO–TO splitting is from Born charges and ε∞ found by perturbation theory with PBEsol+U, on the crystal as relaxed in PBEsol+U, with a U of 6.2 eV on Ni, so the longitudinal modes and the highest frequency are less sure than the rest.", "The optical frequencies at Γ are without the shift of the longitudinal modes.", "The sums over the modes are given whether or not the crystal survives to each temperature, and leave out anharmonicity, thermal expansion and the spins' part.", "An instability between the calculated wavevectors could be missed, as could a weak one to a uniform strain.", "The Debye temperature is that of a Debye spectrum with the same mean frequency, and can lie far from the usual one, which rests on the sound waves.", "The dispersion's lines are in the reciprocal axes of the conventional cell, and run from Γ up to the wave that doubles the primitive cell. A point with * is interpolated, which is least sure for the lowest branches, and can make a real mode imaginary. At ζ = 0 the longitudinal modes have their shift for that direction. The moments make some equivalent directions unlike. Each line is only one of those, and its indices don't say which.", "Wavevectors q are in the reciprocal axes of the conventional cell.", "The remaining notes are on the crystal's structure and ground state.", "In our tests on oxides of divalent Mn or Ni, the gap in r²SCAN with a U was mostly too narrow, by up to 1.8 eV.", "r²SCAN+U can choose the wrong magnetic order, or give one to a crystal that really has none."], "values": {"has_imaginary_modes": false, "highest_frequency_cm-1": 675, "optical_frequencies_at_gamma_cm-1": [147, 147, 188, 258, 259, 262, 277, 281, 281, 394, 395, 428, 428, 442, 446, 460, 460, 487, 505, 505, 528, 528, 537, 537, 538, 553, 553, 566, 574, 574, 590, 594, 610, 619, 619, 655], "highest_longitudinal_frequency_at_gamma_cm-1": 671, "frequencies_at_zone_boundary_cm-1": {"q = (0, 0, 3/2)": [53, 53, 113, 153, 153, 191, 253, 254, 261, 281, 281, 320, 394, 395, 425, 425, 438, 450, 461, 461, 487, 506, 506, 527, 527, 537, 539, 539, 558, 558, 572, 572, 580, 596, 597, 609, 617, 617, 675], "q = (0, 1/2, 1)": [75, 135, 148, 165, 185, 198, 203, 244, 249, 254, 294, 313, 318, 321, 402, 451, 464, 478, 508, 512, 518, 526, 527, 527, 530, 532, 532, 562, 563, 565, 566, 574, 579, 583, 588, 593, 613, 614, 645], "q = (1/2, 0, 1/2)": [108, 130, 144, 167, 169, 182, 200, 247, 256, 267, 281, 302, 320, 321, 405, 457, 460, 480, 508, 512, 517, 522, 526, 527, 531, 531, 535, 550, 561, 563, 570, 575, 586, 587, 588, 591, 602, 631, 654]}, "dispersion_cm-1": {"(ζ, 0, 0)": {"ζ = 0": [0, 0, 0, 147, 153, 188, 258, 259, 262, 277, 281, 281, 394, 398, 428, 428, 442, 446, 460, 460, 487, 505, 505, 528, 532, 537, 538, 552, 553, 566, 574, 574, 590, 594, 599, 610, 619, 647, 655], "ζ = 3/4*": [83, 99, 139, 145, 163, 190, 227, 233, 265, 273, 279, 287, 360, 364, 416, 440, 441, 467, 484, 490, 505, 512, 521, 524, 533, 535, 546, 550, 552, 562, 574, 577, 585, 590, 596, 601, 609, 630, 655], "ζ = 3/2": [75, 135, 148, 165, 185, 198, 203, 244, 249, 254, 294, 313, 318, 321, 402, 451, 464, 478, 508, 512, 518, 526, 527, 527, 530, 532, 532, 562, 563, 565, 566, 574, 579, 583, 588, 593, 613, 614, 645]}, "(ζ, ζ, 0)": {"ζ = 0": [0, 0, 0, 147, 153, 188, 258, 259, 262, 277, 281, 281, 394, 397, 428, 428, 442, 446, 460, 460, 487, 505, 505, 528, 532, 537, 538, 552, 553, 566, 574, 574, 590, 594, 599, 610, 619, 647, 655], "ζ = 1/3*": [98, 136, 144, 163, 184, 216, 216, 228, 253, 260, 279, 281, 305, 368, 369, 458, 481, 482, 508, 508, 509, 521, 521, 522, 529, 546, 552, 553, 557, 561, 571, 578, 581, 585, 595, 605, 608, 615, 630], "ζ = 1/2": [75, 135, 148, 165, 185, 198, 203, 244, 249, 254, 294, 313, 318, 321, 402, 451, 464, 478, 508, 512, 518, 526, 527, 527, 530, 532, 532, 562, 563, 565, 566, 574, 579, 583, 588, 593, 613, 614, 645]}, "(0, 0, ζ)": {"ζ = 0": [0, 0, 0, 147, 147, 189, 258, 259, 262, 281, 281, 336, 394, 395, 428, 428, 446, 453, 460, 460, 487, 505, 505, 528, 528, 537, 537, 538, 553, 553, 574, 574, 577, 590, 598, 610, 619, 619, 671], "ζ = 3/4*": [37, 37, 78, 150, 150, 190, 255, 257, 262, 281, 281, 328, 394, 395, 426, 426, 443, 450, 461, 461, 487, 505, 505, 527, 527, 537, 538, 538, 556, 556, 573, 573, 579, 594, 598, 609, 618, 618, 673], "ζ = 3/2": [53, 53, 113, 153, 153, 191, 253, 254, 261, 281, 281, 320, 394, 395, 425, 425, 438, 450, 461, 461, 487, 506, 506, 527, 527, 537, 539, 539, 558, 558, 572, 572, 580, 596, 597, 609, 617, 617, 675]}}, "density_of_states": {"bin_width_cm-1": 40, "percent_of_modes": [0, 1, 3, 5, 6, 4, 9, 4, 3, 2, 3, 7, 10, 18, 16, 8, 2]}, "mean_frequency_cm-1": 426, "mean_frequency_by_element_cm-1": {"Ca": 203, "Ni": 339, "O": 498}, "debye_temperature_of_the_mean_frequency_K": 818, "widest_gap_cm-1": 0, "zero_point_energy_meV_per_atom": 79.3, "vibrational_free_energy_meV_per_atom": {"50 K": 79, "100 K": 78, "200 K": 73, "298 K": 61, "600 K": -7, "1000 K": -152}, "vibrational_entropy_J_per_K_mol_atoms": {"50 K": 0.6, "100 K": 2.6, "200 K": 8.3, "298 K": 14.3, "600 K": 28.5, "1000 K": 40.5}, "isochoric_heat_capacity_J_per_K_mol_atoms": {"50 K": 1.4, "100 K": 4.8, "200 K": 12.4, "298 K": 17.4, "600 K": 22.6, "1000 K": 24.1}, "isochoric_specific_heat_at_298_K_J_per_g_K": 0.562, "mean_on_site_force_constant_N_per_m": {"Ca": 115, "Ni": 496, "O": 248}, "rms_displacement_along_one_axis_at_298_K_Å": {"Ca": 0.093, "Ni": 0.066, "O": 0.076}, "rms_displacement_along_one_axis_at_0_K_Å": {"Ca": 0.05, "Ni": 0.035, "O": 0.05}, "rms_displacement_by_axis_at_298_K_Å": {"Ca": {"c": 0.083, "perpendicular to c": 0.097}, "Ni": {"c": 0.088, "perpendicular to c": 0.052}, "O": {"c": 0.092, "perpendicular to c": 0.067}}}, "structure": {"cell": {"a": 5.662, "c": 16.746}, "sites": [["Ca", "3a", 0, 0, 0], ["Ni", "3b", 0, 0, 0.5], ["Ni", "9d", 0.5, 0, 0.5], ["O", "6c", 0, 0, 0.2233], ["O", "18h", 0.1557, 0.8443, 0.1073]], "relaxed_in": "r²SCAN+U (U = 2.4 eV on Ni)", "starting_structure": "a calculated one from the Materials Project"}, "ground_state": {"method": "r²SCAN+U", "program": "dft", "energy_above_hull_meV_per_atom": 24, "magnetic_order": "antiferromagnetic"}, "notes_on_the_results": {"notes": ["The zone's boundary is listed only where a wave doubles the cell. The softest mode there has 66% of its kinetic energy on Ni and 34% on O, and moves the atoms mostly perpendicular to c.", "The spectrum has no gap wider than 6 cm⁻¹.", "The forces are those of its calculated antiferromagnetic order at 0 K."]}, "run_times": {"this_property": ["r²SCAN+U single point, 114 runs (spin-polarised): from 48 s (26 atoms, 192 k-points) to 5.9 min (52 atoms, 96 k-points) on 16 vCPUs (AMD EPYC), summing to 5.5 h.", "PBEsol+U single point (26 atoms, 30 k-points, spin-polarised): 31 s on 4 vCPUs (AMD EPYC).", "PBEsol+U single point, 2 runs (26 atoms, spin-polarised): 22 s (144 k-points) and 30 s (192 k-points) on 16 vCPUs (AMD EPYC).", "PBEsol+U relaxation (26 atoms, 64 k-points, spin-polarised, 6 steps): 18 s on 16 vCPUs (AMD EPYC).", "PBEsol+U single point with band energies, 3 runs (26 atoms, 144 k-points, spin-polarised): from 22 s (bands at 15 k-points) to 60 s (bands at 141 k-points) on 16 vCPUs (AMD EPYC), summing to 1.8 min.", "PBEsol+U DFPT permittivity and Born charges with their ground state (26 atoms, 144 k-points, 288-point k-mesh for the field's response in a reduced basis, spin-polarised): 14 min on 32 vCPUs (AMD EPYC).", "phonopy, phonon spectrum and thermal properties from given force constants (13 atoms): 7 s on 4 vCPUs (AMD EPYC).", "phonopy, phonon density of states from given force constants (13 atoms): 4 s on 4 vCPUs (AMD EPYC).", "phonopy, phonon dispersion from given force constants (13 atoms): 2 s on 4 vCPUs (AMD EPYC).", "Together these used 97 vCPU-hours."]}}